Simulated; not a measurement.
{"formula": "CsH2ClF8", "space_group": "P-1", "property": "spin–orbit splittings at the band edges", "method": {"name": "r²SCAN with spin–orbit coupling", "program": "dft", "known_error": "In our tests on 11 semiconductors with no atom heavier than tellurium, r²SCAN's split-off energies were typically 5% under the measured ones (in Carrier and Wei, arXiv:cond-mat/0403409), while its gaps are usually too narrow, and its spin splittings have had only one test against measurement (Sakano et al., arXiv:1205.3005)."}, "notes": ["The bands, and so the gap, were made self-consistent with spin–orbit coupling, with no atom moved.", "The crystal has an inversion, which with time reversal keeps every level twofold, so no band's spins are split.", "Coordinates of k are in the reciprocal axes of the conventional cell.", "The remaining notes are on the crystal's structure and ground state.", "The gap of a halide in r²SCAN is typically 25 to 35% too narrow, by our tests."], "caution": "The crystal's structure or ground state is in some doubt; see the notes after the results.", "values": {"r²SCAN_gap_without_the_coupling_eV": 3.09, "r²SCAN_gap_with_the_coupling_eV": 3.08, "valence_top_at": "zone-boundary point k = (0.5, 0, 0.5)", "conduction_bottom_at": "zone-boundary point k = (0.5, 0, 0.5)", "valence_spin_splitting_meV": 0, "valence_spin_splitting_coefficient_α_eV_Å": 0, "conduction_spin_splitting_meV": 0, "conduction_spin_splitting_coefficient_α_eV_Å": 0}, "structure": {"cell": {"a": 5.27, "b": 5.391, "c": 6.892, "alpha": 80.43, "beta": 82.34, "gamma": 84.63}, "sites": [["Cs", "1a", 0, 0, 0], ["H", "2i", 0.3914, 0.1839, 0.3072], ["Cl", "1g", 0, 0.5, 0.5], ["F", "2i", 0.0727, 0.5545, 0.7349], ["F", "2i", 0.2585, 0.6748, 0.3779], ["F", "2i", 0.2139, 0.2093, 0.521], ["F", "2i", 0.4621, 0.165, 0.1769]], "relaxed_in": "r²SCAN", "starting_structure": "a calculated one from the Alexandria database"}, "ground_state": {"method": "r²SCAN", "program": "dft", "energy_above_hull_meV_per_atom": 46, "magnetic_order": "none"}, "notes_on_the_results": {"notes": ["Without the coupling, neither edge is a threefold level that lies clear of the other bands, so no split-off energy is given.", "The remaining notes are on the crystal's structure and ground state.", "The crystal's relaxation moved far from the starting structure."]}, "run_times": {"this_property": ["r²SCAN+SOC single point with band energies (12 atoms, 60 k-points, with a search for the band edges over many further k-points): 26 s on 16 vCPUs (Intel Xeon)."]}}